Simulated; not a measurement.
{"material": "amorphous Ge₂₁P₆Se₆₅S₈", "nominal_atomic_percent": {"Ge": 21.0, "P": 6.0, "S": 8.0, "Se": 65.0}, "how_its_cells_were_made": "A learned potential (a NEP) cooled 6 melts of about 100 atoms (starting temperature 1200 K) at 0.7 K/ps, under 0.3 GPa, and another, PET-MAD, annealed them. VASP, in r²SCAN+rVV10 without spin, then relaxed each glass's atoms and volume at 0 K. The melts were cooled under a load, which was chosen to bring six trial glasses near their measured densities. So fast a quench leaves more disorder than a real glass has, and the composition may really crystallise or unmix.", "cell": "Number 5 of 6. One cell's values scatter about the glass's.", "atoms_in_the_cell": {"Ge": 21, "P": 6, "S": 8, "Se": 65}, "structure": {"method": "A learned potential's quench, last relaxed in r²SCAN+rVV10 by our DFT code.", "cubic_cell_side_angstrom": 14.424, "positions_angstrom": {"Ge": [[10.83, 1.07, 0.77], [2.78, 6.28, 8.02], [9.07, 6.97, 0.43], [7.61, 12.28, 8.51], [13.52, 8.43, 3.61], [9.38, 8.98, 7.93], [2.36, 8.53, 5.21], [12.87, 13.25, 13.03], [8.71, 14.24, 6.53], [0.62, 5.41, 5.18], [13.86, 10.04, 12.85], [5.79, 10.55, 11.39], [5.57, 0.85, 0.09], [6.73, 9.46, 0.21], [6.85, 7.12, 12.05], [10.94, 13.37, 3.82], [2.2, 14.41, 8.18], [12.04, 2.72, 10.35], [4.32, 0.98, 10.86], [2.88, 2.64, 13.59], [11.25, 6.04, 9.09]], "P": [[0.57, 13.23, 5.83], [11.13, 10.79, 2.07], [6.19, 2.66, 5.51], [1.61, 1.93, 5.04], [7.75, 6.6, 6.1], [9.09, 3.78, 1.76]], "S": [[7.81, 5.11, 0.73], [8.53, 14.34, 8.75], [8.35, 8.78, 1.57], [2.29, 6.52, 4.19], [0.15, 11.93, 13.76], [0.83, 0.15, 4.17], [2.52, 12.8, 6.62], [6.15, 5.02, 11.56]], "Se": [[10.18, 1.58, 11.37], [10.87, 1.18, 3.13], [7.7, 3.98, 10.44], [3.22, 3.03, 11.29], [7.58, 10.9, 12.92], [0.16, 3.39, 4.02], [9.07, 7.03, 9.25], [5.37, 1.3, 8.74], [10.99, 13.59, 6.18], [14.33, 0.15, 7.58], [6.06, 0.18, 12.28], [7.23, 12.41, 6.16], [4.48, 5.0, 7.0], [11.59, 8.88, 7.03], [9.3, 11.87, 3.0], [2.64, 8.59, 7.55], [7.7, 8.92, 6.23], [5.49, 7.57, 13.95], [6.48, 5.77, 7.9], [6.24, 6.4, 4.42], [0.55, 9.97, 4.71], [3.78, 11.02, 12.59], [5.55, 12.14, 9.63], [5.32, 11.0, 1.33], [3.27, 2.55, 3.59], [10.9, 11.91, 13.06], [11.97, 10.49, 11.46], [9.03, 3.33, 12.35], [7.43, 0.29, 1.5], [3.7, 9.56, 2.14], [4.88, 3.1, 0.34], [10.64, 4.4, 7.49], [10.16, 5.23, 3.16], [3.76, 14.05, 1.04], [11.31, 9.27, 3.79], [1.04, 8.83, 11.59], [8.35, 1.82, 5.3], [10.86, 3.39, 0.33], [2.3, 0.31, 13.78], [2.28, 10.66, 10.82], [12.73, 7.88, 8.83], [14.09, 1.56, 10.86], [4.4, 9.43, 4.42], [3.35, 2.02, 7.78], [13.04, 0.69, 0.01], [2.91, 6.35, 10.37], [0.07, 7.87, 1.47], [9.19, 7.37, 12.52], [0.93, 4.88, 7.47], [9.28, 10.87, 9.36], [12.74, 12.34, 2.7], [6.75, 4.17, 3.83], [0.95, 5.83, 13.15], [5.09, 1.16, 4.13], [9.06, 14.18, 14.27], [0.89, 3.74, 14.22], [11.17, 6.42, 1.4], [11.98, 5.0, 11.1], [2.54, 13.81, 10.44], [13.13, 13.84, 10.72], [6.04, 8.48, 10.26], [0.65, 5.54, 10.84], [12.23, 2.76, 7.96], [13.0, 6.52, 4.92], [12.81, 8.57, 14.4]]}}, "density": {"method": "The volume that VASP's r²SCAN+rVV10 gave after the learned potential's quench.", "known_error": "It was about 4% under the measured density in 32 chalcogenide glasses and films.", "g_per_cm3": 3.93}, "thermal_conductivity": {"method": "Calculated by the harmonic theory of Allen and Feldman, in r²SCAN+rVV10 without spin, by our plane-wave PAW DFT code. That relaxed the cell's atoms again at its volume, to 0.003 eV/Å, and found its force constants by perturbation theory, at 300 eV and Γ. They were interpolated to 4×4×4 wavevectors, with the long-ranged forces of the Born charges. A mode's diffusivity sums its couplings to the others by the heat flux, and we gave that sum's delta function a Gaussian's standard deviation of 0.42 meV, which is four spacings of the lower half of the modes. The modes have Bose–Einstein statistics, and the structure is frozen at every temperature. Anharmonicity, the long free paths of sound waves, any electrons' heat and a film's interfaces are left out.", "known_error": "It usually reads low, and it failed its check on changes. For about 35 chalcogenide glasses and films at room temperature, it gave a median of about 0.75 of the measured value, and 0.6 to 1.15 for eight in ten. Most bulk selenides read about 0.7, as did Ge₂Sb₂Te₅, the best-measured film, while one laboratory's films and two Te-rich glasses mostly read high. It followed the changes among bulk Ge–Ga–Se glasses, but among like tellurides it did worse than assuming none. Other temperatures are unchecked, and many such glasses soften or crystallise below 600 K.", "at_300_k_w_per_m_k": 0.135, "along_x_y_and_z_at_300_k_w_per_m_k": [0.134, 0.15, 0.121], "by_temperature_w_per_m_k": {"100 K": 0.122, "150 K": 0.129, "200 K": 0.132, "250 K": 0.134, "300 K": 0.135, "400 K": 0.136, "500 K": 0.137, "600 K": 0.137}}, "dielectric_response": {"method": "Perturbation theory in r²SCAN+rVV10 by our DFT code, on one shifted k-point, with the ions' part from the harmonic modes at Γ. One soft mode can dominate that part in a cell.", "known_error": "These weren't checked against measurements, and defect levels in a quenched cell's gap can inflate them. In 99 chalcogenide cells the electronic constant was a median 6% above that of a method in VASP, and the static one 9%.", "electronic_dielectric_constant": 6.2, "static_dielectric_constant": 7.89, "mean_born_charges_e": {"Ge": 2.35, "P": 1.27, "S": -1.31, "Se": -0.72}}, "run_times": ["r²SCAN+rVV10 relaxation, perturbation theory with a field and Allen–Feldman sums in our DFT code (100 atoms): 1,102 s on 16 vCPUs (AMD EPYC)."]}